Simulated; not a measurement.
{"formula": "V3Rh2Ir3", "space_group": "Immm", "property": "relaxed structure and formation energy", "method": {"name": "r²SCAN", "program": "dft", "known_error": "On magnetic metals in our tests, it missed measured formation enthalpies by 0.08 eV per atom and volumes by 2% on average. Its competing phases and elements may have used any of our builds. Put on one zero, their energies agreed within 0.13 meV per atom in nine of ten, but about one magnetic run in fifty ended in another state."}, "notes": ["A learned potential took the relaxation's first steps, and DFT finished it. No distortion of lower symmetry was looked for, except any that an order of spins or orbitals brings, so the crystal may be unstable against one.", "The values with spin–orbit coupling rest on a further run, with no atom moved and the spins started along c. All the others leave it out.", "The hull is built from a list of measured and predicted phases of these elements, in the same method. Most of those were relaxed by a learned potential and then loosely by DFT, which in a few left the potential's cell as it was.", "In our tests the cohesive energies of 22 transition metals missed by 0.4 eV per atom on average, and a compound carries its elements' errors in proportion.", "The states at the Fermi level are averaged over about 0.1 eV.", "A label such as V1 counts that element's sites, in the structure's order.", "The formation energy is relative to bcc V, fcc Rh and fcc Ir.", "Our list of phases has no other structure of this formula, so none was compared.", "r²SCAN can give a metal moments that are too large, or that the real one lacks, and can choose the wrong order."], "caution": "Some of these results are doubtful; see the notes after them.", "values": {"formation_energy_eV_per_atom": -0.479, "energy_above_hull_meV_per_atom": 58, "cohesive_energy_eV_per_atom": 6.26, "band_gap_eV": 0.0, "states_at_fermi_level_per_eV_per_atom": 0.76, "unenhanced_sommerfeld_coefficient_mJ_per_K2_per_mol_of_atoms": 1.8, "density_g_per_cm3": 14.19, "volume_Å3_per_atom": 13.68, "magnetic_order": "ferromagnetic", "kind_of_order_is_decided_in_this_method": false, "net_moment_μB_per_formula_unit": 1.51, "formation_energy_with_spin_orbit_eV_per_atom": -0.479, "band_gap_with_spin_orbit_eV": 0.0, "states_at_fermi_level_with_spin_orbit_per_eV_per_atom": 0.77, "dimensions_of_bonding": 3, "is_polar": false, "nearest_neighbours_Å": {"V–Rh": 2.59, "V–Ir": 2.65}, "neighbours": {"V1": "8 Ir (4 at 2.65 and 4 at 2.66 Å) and 4 V at 2.78 Å [cuboctahedron]", "V2": "4 Rh (2 at 2.59 and 2 at 2.71 Å), 6 Ir (4 at 2.66 and 2 at 2.72 Å) and 2 V at 2.78 Å [cuboctahedron]", "Rh": "4 V (2 at 2.59 and 2 at 2.71 Å), 4 Rh at 2.66 Å and 4 Ir at 2.71 Å [cuboctahedron]", "Ir1": "8 V (4 at 2.66 and 4 at 2.72 Å) and 4 Ir at 2.72 Å [cuboctahedron]", "Ir2": "6 V (2 at 2.65 and 4 at 2.66 Å), 4 Rh at 2.71 Å and 2 Ir at 2.72 Å [cuboctahedron]"}, "lowest_mixture_of_other_formulas": [{"formula": "VIr", "space_group": "Cmmm", "share_of_atoms": 0.5, "formation_energy_eV_per_atom": -0.605, "structure_is_from": "the Materials Project"}, {"formula": "VRh3", "space_group": "P6_3/mmc", "share_of_atoms": 0.333, "formation_energy_eV_per_atom": -0.424, "structure_is_from": "the Materials Project"}, {"formula": "VIr3", "space_group": "P6_3/mmc", "share_of_atoms": 0.167, "formation_energy_eV_per_atom": -0.554, "structure_is_from": "the Materials Project"}], "energy_above_that_mixture_meV_per_atom": 58}, "structure": {"cell": {"a": 3.669, "b": 3.853, "c": 15.486}, "sites": [["V", "2a", 0, 0, 0], ["V", "4j", 0.5, 0, 0.3706], ["Rh", "4i", 0, 0, 0.2527], ["Ir", "2c", 0.5, 0.5, 0], ["Ir", "4j", 0.5, 0, 0.1238]], "relaxed_in": "r²SCAN", "before_relaxation": {"source": "a calculated one from the Alexandria database", "space_group": "Immm", "cell": {"a": 3.732, "b": 3.856, "c": 15.514}, "sites": [["V", "2a", 0, 0, 0], ["V", "4j", 0.5, 0, 0.3735], ["Rh", "4i", 0, 0, 0.2519], ["Ir", "2c", 0.5, 0.5, 0], ["Ir", "4j", 0.5, 0, 0.1241]]}}, "notes_on_the_results": {"notes": ["The VRh₃ in the mixture lies 9 meV per atom below a measured form, which is in space group Pm-3m (COD 1523066).", "The VIr₃ in the mixture lies 19 meV per atom below a measured form, which is in space group Pm-3m (COD 1538096).", "The magnetic order is undecided, since the lowest states are too close to rank with confidence."]}, "run_times": {"relaxation_and_ground_state": ["The learned potential PET-OMat, first guess at the structure, which DFT may not use (8 atoms): 10 s on 4 vCPUs (AMD EPYC).", "r²SCAN single point, 8 runs (8 atoms): from 10 s (320 k-points, light settings) to 24 s (512 k-points, spin-polarised, light settings) on 4 vCPUs (AMD EPYC), summing to 2.5 min.", "r²SCAN single point, 7 runs (spin-polarised): from 12 s (16 atoms, 200 k-points, light settings) to 58 s (32 atoms, 128 k-points, light settings) on 16 vCPUs (AMD EPYC), summing to 2.8 min.", "r²SCAN relaxation, 3 runs (spin-polarised): from 21 s (8 atoms, 800 k-points, 3 steps) to 50 s (16 atoms, 400 k-points, 4 steps) on 16 vCPUs (AMD EPYC), summing to 94 s.", "r²SCAN single point with band energies (8 atoms, 800 k-points, bands at 327 k-points, spin-polarised): 28 s on 16 vCPUs (AMD EPYC).", "r²SCAN single point with density of states (8 atoms, 243 k-points, 1,944-point k-mesh for the density of states, spin-polarised): 17 s on 16 vCPUs (AMD EPYC).", "r²SCAN+SOC single point with density of states (8 atoms, 243 k-points, 1,944-point k-mesh for the density of states): 47 s on 16 vCPUs (AMD EPYC).", "Together these used 1.8 vCPU-hours."]}}